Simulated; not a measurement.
{"formula": "Sr2P7Br", "space_group": "P2_13", "property": "effective masses", "method": {"name": "r²SCAN without spin–orbit coupling or phonons, as the bare bands' conductivity masses, averaged over each edge's carriers at 300 K", "program": "The DFT code and BoltzTraP2 26.3.1"}, "notes": ["The distance to the next band is the least at one k-point, among the states within 0.1 eV of the edge.", "Coordinates of k are in the reciprocal axes of the conventional cell.", "The remaining notes are on the crystal's structure and ground state.", "The gap in r²SCAN is typically 20 to 30% too narrow, by our tests."], "caution": "Some of these results are doubtful; see the notes after them.", "structure": {"cell": {"a": 9.892}, "sites": [["Sr", "4a", 0.087, 0.087, 0.087], ["Sr", "4a", 0.3516, 0.3516, 0.3516], ["P", "4a", 0.5356, 0.5356, 0.5356], ["P", "12b", 0.0572, 0.3819, 0.2175], ["P", "12b", 0.1119, 0.77, 0.2021], ["Br", "4a", 0.9039, 0.9039, 0.9039]], "relaxed_in": "r²SCAN", "starting_structure": "a calculated one from the Materials Project"}, "values": {"electron_mass_mₑ": 3.8, "electron_density_of_states_mass_mₑ": 4.4, "effective_density_of_conduction_states_at_300_K_per_cm3": 2.3e+20, "conduction_bottom_at": "Γ", "distance_to_the_next_conduction_band_eV": 0.0, "hole_mass_mₑ": 4.0, "hole_density_of_states_mass_mₑ": 8.5, "effective_density_of_valence_states_at_300_K_per_cm3": 6.2e+20, "valence_top_at": "near k = (0.22, 0.11, 0.11)", "distance_to_the_next_valence_band_eV": 0.0}, "ground_state": {"method": "r²SCAN", "program": "dft", "energy_above_hull_meV_per_atom": 0, "magnetic_order": "none"}, "notes_on_the_results": {"on_the_method": {"known_error": "We have no test on bands as narrow as its electrons' and holes', whose masses depend strongly on the functional, and whose real carriers often hop as small polarons."}}, "run_times": {"this_property": ["r²SCAN single point with band energies, 6 runs (40 atoms, 3×3×3 k-mesh): from 24 s (bands at 8 k-points) to 4.5 min (bands at 320 k-points) on 16 vCPUs (AMD EPYC), summing to 16 min.", "r²SCAN single point with band energies (40 atoms, 3×3×3 k-mesh, bands at 1 k-point): 44 s on 4 vCPUs (AMD EPYC).", "BoltzTraP2, band interpolation and Boltzmann transport (40 atoms, 16 bands, 332 irreducible k-points): 5 s on 4 vCPUs (AMD EPYC).", "Together these used 4.4 vCPU-hours."]}}